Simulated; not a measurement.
{"formula": "CuBSe2", "space_group": "I-42d", "property": "point defect", "of": {"defect": "B on Se's site"}, "method": {"name": "HSE06 supercell at one k-point, with the atoms held where r²SCAN left them after a search in PBEsol, and corrected for its size", "program": "VASP 6.6.1, with our DFT code for the band gap and the permittivities, our DFT code for the step to the valence-band top, and pydefect 0.10.1 for the correction", "known_error": "This sort of defect wasn't checked systematically, but donors' levels deeper than 0.1 eV were 0.3 eV from measured ones on average, and anion vacancies' 0.5 eV. Any check of this hybrid's levels against measurement, here or in the notes, used r²SCAN's step from the supercell's highest filled level to the valence-band top. None was repeated with the hybrid's own step, which is used here. That step is calculated in our DFT code, and is taken to be the same in VASP."}, "notes": ["Only the nearest neighbours are listed, so longer bonds may be left out.", "The remaining notes are on the crystal's structure and ground state.", "r²SCAN puts Cu's and Ag's filled d levels too high, so such a compound's gap is typically 0.6 to 1.1 eV too narrow, and can close."], "values": {"host_band_gap_eV": 2.39, "stable_charges": [0, -1, -3], "further_charges_may_be_stable": true, "transition_levels": [{"charges": "0/-1", "above_valence_band_eV": 0.45, "below_conduction_band_eV": 1.95}, {"charges": "-1/-3", "above_valence_band_eV": 1.7, "below_conduction_band_eV": 0.7}]}, "structure": {"cell": {"a": 5.287, "c": 9.67}, "sites": [["Cu", "4a", 0, 0, 0], ["B", "4b", 0, 0, 0.5], ["Se", "8d", 0.2963, 0.25, 0.125]], "relaxed_in": "r²SCAN", "starting_structure": "a calculated one from the Materials Project"}, "ground_state": {"method": "r²SCAN", "program": "our DFT code", "energy_above_hull_meV_per_atom": 42, "magnetic_order": "none"}, "notes_on_the_results": {"notes": ["Charges from +1 to −3 were calculated, in a supercell of 48 atoms whose images lie 9.7 Å apart. There, at one mean-value k-point, away from Γ, VASP relaxed 13 defect structures with PBEsol, and then, with r²SCAN, the best at each charge that the defect held. A relaxation stops, often at its first step in the second functional, once it is predicted to gain under 4 meV more in the first or 8 meV in the second, and that gain is counted. One that runs out of steps may have up to 50 meV left. The size correction (after Kumagai and Oba) uses a static permittivity of 9.9.", "VASP then ran HSE06 on five of the defect's structures and on the perfect cell, with the atoms held. Those are the states that were stable in r²SCAN or might become so, and the hybrid hasn't tested any other charge. The valence-band top is the perfect cell's highest level, moved by HSE06's own step from its k-point to the true top, and the gap of 2.4 eV is HSE06's by our DFT code. The step from the perfect cell's highest filled level to the valence-band top is 0.47 eV, by two HSE06 runs in our DFT code on r²SCAN's structures: the perfect supercell at its one k-point, and the crystal's own cell on a k-mesh. Having only one k-point shifts that level, usually downwards through the exact exchange, and counting the step from it cancels that error.", "As the Fermi level rises through the gap, the defect's charge goes from 0 to −1, then −3. (0/−1) lies 0.45 eV above the valence-band top and 1.95 eV below the conduction-band bottom. (−1/−3) lies 1.70 eV above the valence-band top and 0.70 eV below the conduction-band bottom. It takes more than one electron at once, but there the charge −2 lies 0.05 eV higher, so near that a negative U isn't shown. No positive state was found to be stable in the gap (though the crossing (+1/0) lies only 0.35 eV inside the valence band).", "Counting from the valence-band top, the study from r²SCAN's energies, in the same gap, has (+1/−1) at 0.17 eV; (−1/−2) at 1.68 eV; (−2/−3) at 1.78 eV.", "At a charge of −3, it has 2 B at 1.57 Å and 2 Cu at 2.05 Å, where Se had 2 B at 2.09 Å and 2 Cu at 2.38 Å, and 2 B atoms have moved 0.9 Å off their sites. At a charge of −1, it has 2 B at 1.71 Å and 2 Cu at 2.08 Å, where Se had 2 B at 2.09 Å and 2 Cu at 2.38 Å, and lies 0.3 Å off the site. At a charge of 0, with one unpaired electron and 48% of the atoms' spin on one B and two Cu, it has 2 B at 1.72 Å and 2 Cu at 2.10 Å, where Se had 2 B at 2.09 Å and 2 Cu at 2.38 Å, and lies 0.3 Å off the site."]}, "run_times": {"this_property": ["Our DFT code, r²SCAN single point (8 atoms, 75 k-points): 4 s on 4 vCPUs (AMD EPYC).", "Our DFT code, HSE06 single point with band energies (8 atoms, 75 k-points, bands at 2 k-points): 17 s on 16 vCPUs (AMD EPYC).", "Our DFT code, r²SCAN single point with band energies (8 atoms, 147 k-points, bands at 4 k-points): 13 s on 4 vCPUs (AMD EPYC).", "Our DFT code, r²SCAN DFPT Γ-point phonons, permittivity and Born charges with their ground state (8 atoms, 5×5×5 k-mesh, 5×5×5 k-mesh for the density and further k-points of its own for the field's response): 31 s on 16 vCPUs (Intel Xeon).", "pydefect, finite-size charge corrections, 23 runs: 2 to 4 s each on 4 vCPUs, summing to 54 s.", "Our DFT code, HSE06 single point of the perfect supercell for the step to the valence-band top (48 atoms, 1 k-point): 12 s on 16 vCPUs (Intel Xeon).", "Our DFT code, HSE06 single point with band edges for the step to the valence-band top (8 atoms, 180 k-points): 16 s on 16 vCPUs (Intel Xeon).", "Its runs, timed or not, include those on the perfect crystal, and the semilocal search for the defect's structures."]}}